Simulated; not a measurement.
{"formula": "Nb2VS6", "space_group": "C2/m", "property": "band gap", "method": {"name": "HSE06, without phonons or spin–orbit coupling", "program": "dft", "known_error": "In our tests on 44 magnetic insulators of 3d metals, HSE06 missed the measured gap, mostly an edge of absorption, by 0.7 eV on average, and was usually too wide."}, "notes": ["Whether the gap is direct is judged in the zone of the magnetic cell, which is twice as large as the crystal's primitive cell and folds its bands.", "HSE06 can open a false gap in a magnetic chalcogenide, pnictide or intermetallic compound of V, Cr, Fe, Co or Ni that is really a metal, or make a real gap far too wide: in one of our tests three times the measured one.", "The remaining notes are on the crystal's structure and ground state.", "Without a U, r²SCAN+rVV10 can turn an insulating sulfide or selenide with moments into a metal, as r²SCAN did GaV₄S₈ in our tests, though most such metals had no gap in HSE06 either.", "r²SCAN+rVV10 can give a metal moments that are too large, or that the real one lacks, and can choose the wrong order."], "caution": "The crystal's structure or ground state is in some doubt; see the notes after the results.", "structure": {"cell": {"a": 15.569, "b": 3.387, "c": 7.136, "beta": 107.96}, "sites": [["Nb", "4i", 0.348, 0, 0.6816], ["V", "2a", 0, 0, 0], ["S", "4i", 0.1629, 0, 0.0793], ["S", "4i", 0.1706, 0, 0.5792], ["S", "4i", 0.505, 0, 0.7571]], "relaxed_in": "r²SCAN+rVV10", "starting_structure": "a calculated one from the Alexandria database"}, "values": {"band_gap_eV": 0.07, "gap_type": "indirect", "least_direct_gap_eV": 0.27}, "ground_state": {"method": "r²SCAN+rVV10", "program": "dft", "energy_above_hull_meV_per_atom": 52, "band_gap_eV": 0.0, "magnetic_order": "antiferromagnetic"}, "notes_on_the_results": {"notes": ["The remaining notes are on the crystal's structure and ground state.", "In its magnetic order, a distortion shifts atoms by up to 0.02 Å, which is averaged out in the structure that is given."]}, "run_times": {"this_property": ["HSE06 single point with band energies, 3 runs (18 atoms, 48 k-points, spin-polarised): from 68 s to 2.0 min (both of those: bands at 9 k-points) on 32 vCPUs (AMD EPYC), summing to 4.3 min.", "PBEsol+U single point, 6 runs (18 atoms, 8 k-points, spin-polarised): 10 to 34 s each on 4 vCPUs (AMD EPYC), summing to 1.9 min.", "PBEsol+U search for the lowest filling of the orbitals (18 atoms, 8 k-points, spin-polarised, light settings): 22 s on 4 vCPUs (AMD EPYC).", "Together these used 2.5 vCPU-hours."]}}